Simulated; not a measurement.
{"formula": "Ca4Cr7Al51", "space_group": "P-3m1", "property": "Bader charges", "method": {"name": "r²SCAN, with Bader's analysis of the density", "program": "our DFT code", "known_error": "In our tests on over 100 crystals, our DFT code's and VASP's mean charges of an element differed by 0.01 e in the median, and by about 0.3 e at most, in perchlorates, where our DFT code's match a calculation with all the electrons."}, "notes": ["Sites are numbered by element in the order of the structure's list, and are given only where an element's atoms differ by 0.05 e or more.", "A Bader charge is not an oxidation state: in a salt it's usually smaller, and in an alloy it also counts how the atoms share the space.", "Our own script averages the atoms' charges, and gives any maximum of the density on a bond between two like atoms of a non-metal or metalloid to those atoms.", "Electrons between the atoms, as in an electride, count as an atom's unless the density has a maximum there.", "The remaining notes are on the crystal's structure and ground state.", "r²SCAN puts the magnetic metals Cr, Fe and Co too low in energy beside many of their compounds, so one that has been made can seem unstable, most of all where that element is among its competing phases.", "r²SCAN can give a metal moments that are too large, or that the real one lacks, and can choose the wrong order."], "values": {"mean_charges_e": {"Ca": 1.29, "Cr": -2.26, "Al": 0.21}, "charges_of_unlike_sites_e": {"Cr1": -2.08, "Cr2": -2.29, "Al1": -0.06, "Al2": 0.2, "Al3": 0.67, "Al4": 0.4, "Al5": -0.12, "Al6": 0.16, "Al7": 0.37, "Al8": 0.06}, "mean_basin_volumes_Å3": {"Ca": 14.0, "Cr": 22.5, "Al": 16.0}}, "structure": {"cell": {"a": 10.208, "c": 11.403}, "sites": [["Ca", "2d", "1/3", "2/3", 0.0976], ["Ca", "2d", "1/3", "2/3", 0.4151], ["Cr", "1a", 0, 0, 0], ["Cr", "6i", 0.1691, 0.8309, 0.654], ["Al", "3e", 0.5, 0, 0], ["Al", "6h", 0.3613, 0, 0.5], ["Al", "6i", 0.0906, 0.9094, 0.8273], ["Al", "6i", 0.0917, 0.9083, 0.3971], ["Al", "6i", 0.1539, 0.8461, 0.044], ["Al", "6i", 0.2424, 0.7576, 0.8557], ["Al", "6i", 0.4215, 0.5785, 0.6526], ["Al", "12j", 0.0657, 0.3963, 0.2443]], "relaxed_in": "r²SCAN", "starting_structure": "a calculated one from the Materials Project"}, "ground_state": {"method": "r²SCAN", "program": "our DFT code", "energy_above_hull_meV_per_atom": 16, "magnetic_order": "antiferromagnetic"}, "run_times": {"this_property": ["Our DFT code, r²SCAN single point with Bader charges (124 atoms, 75 k-points, spin-polarised): 31 min on 16 vCPUs (Intel Xeon)."]}}